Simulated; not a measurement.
{"formula": "TaIrSe4", "space_group": "Pmn2_1", "property": "band gap under pressure", "method": {"name": "r²SCAN+rVV10, from cells of slightly less and more volume with the shape and atoms relaxed, at 0 K", "program": "dft", "known_error": "In our tests of r²SCAN on nine mostly stiff crystals without moments, the gap's dE/d ln V was on average 1.0 eV from the measured one and its dE/dP 7 meV per GPa, though a soft crystal's error per GPa can be many times that."}, "notes": ["Its molecules, chains or layers are only weakly bound to one another, so the modulus, and any slope per GPa, is rough.", "The slopes leave out spin–orbit coupling, which can change them."], "caution": "Some of these results are doubtful; see the notes after them.", "values": {"gap_slope_with_pressure_meV_per_GPa": -45.5, "gap_slope_with_log_volume_eV": 1.56, "least_direct_gap_slope_with_log_volume_eV": 0.9, "hydrostatic_bulk_modulus_GPa": 34.3}, "structure": {"cell": {"a": 3.6, "b": 11.702, "c": 12.495}, "sites": [["Ir", "2a", 0, 0.0337, 0], ["Ir", "2a", 0, 0.2483, 0.4945], ["Ta", "2a", 0, 0.5509, 1.0028], ["Ta", "2a", 0, 0.7644, 0.4941], ["Se", "2a", 0, 0.062, 0.3943], ["Se", "2a", 0, 0.1839, 0.856], ["Se", "2a", 0, 0.3467, 0.1079], ["Se", "2a", 0, 0.3966, 0.6408], ["Se", "2a", 0, 0.5605, 0.3904], ["Se", "2a", 0, 0.6961, 0.8612], ["Se", "2a", 0, 0.8476, 0.0996], ["Se", "2a", 0, 0.9121, 0.6337]], "relaxed_in": "r²SCAN+rVV10", "starting_structure": "a guess, made by putting other elements into another crystal's structure, and relaxing or resizing it with learned potentials"}, "ground_state": {"method": "r²SCAN+rVV10", "program": "dft", "energy_above_hull_meV_per_atom": 0, "band_gap_eV": 0.33, "band_gap_with_spin_orbit_eV": 0.29, "magnetic_order": "none"}, "notes_on_the_results": {"notes": ["With 1% less and more volume (steps of 0.01 in ln V), and the shape and atoms relaxed, the pressure changes by +0.37 and −0.32 GPa, which is a bulk modulus of 34.3 GPa. Each 1% of volume changes a by 0.09%, b by 0.13% and c by 0.79%.", "The r²SCAN+rVV10 gap changes by −16 meV when squeezed and by +15 meV when stretched, so dE/d ln V is 1.56 eV and dE/dP is −45.5 meV per GPa.", "The least direct gap changes by −9 meV when squeezed and by +9 meV when stretched, so its dE/d ln V is 0.90 eV and its dE/dP is −26.1 meV per GPa.", "A slope of under 1 eV in the volume is within the method's error, so even its sign is unsure.", "The remaining notes are on the crystal's structure and ground state.", "The ground state's band edges weren't searched for again with spin–orbit coupling, so its gap with that may be too wide.", "In r²SCAN+rVV10, a gap as narrow as this crystal's is often half the real one, or less."]}, "run_times": {"this_property": ["r²SCAN+rVV10 relaxation in a fixed cell, 6 runs (24 atoms, 108 k-points): from 23 s (1 step) to 2.7 min (6 steps) on 16 vCPUs, summing to 11 min.", "r²SCAN+rVV10 single point with band energies, 3 runs (24 atoms, 60 k-points, bands at 26 k-points): 26 to 40 s each on 16 vCPUs (Intel Xeon), summing to 1.8 min.", "Together these used 3.4 vCPU-hours."]}}